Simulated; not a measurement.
{"formula": "AcFePuO6", "space_group": "P312", "property": "magnetic ground state among collinear orders", "method": {"name": "r²SCAN+U (U = 2.5 eV on Fe)", "program": "dft", "known_error": "On oxides and halides with a U in our tests, it told rightly whether a magnet has a net moment or is an antiferromagnet in 158 of 184, missed measured ordered moments by 0.3 μB on average, and gave an order to 10 of 11 that really have none."}, "notes": ["The moments are spins alone, and a site's is that within a sphere whose radius is about 0.4 of its atom's shortest bond.", "The values with spin–orbit coupling rest on a further run, with no atom moved and the spins started along c. All the others leave it out. A small change in an actinide's spin doesn't show that the coupling matters little.", "A partly filled 5f shell has several states in r²SCAN, and a calculation can end in one that is up to 0.1 eV per atom above the lowest, with another gap and another ranking of the magnetic orders.", "The moments on plutonium are the spins alone, without the orbital moment, which opposes the spin and is usually as large or larger. The real moments on plutonium, and their order, may be quite different, or they may vanish.", "r²SCAN puts the filled 5f levels of plutonium too high and the empty ones too low, so the real gap may be much wider than r²SCAN's, as it was by 1.5 to 2 eV in our tests of three dioxides.", "The ground state's two gaps alone don't show whether spin–orbit coupling has inverted the bands.", "With spin–orbit coupling a gap in r²SCAN+U is usually too narrow, unless the bands are inverted, so it needn't be nearer the real one than the gap without."], "caution": "Some of these results are doubtful; see the notes after them.", "values": {"magnetic_order": "antiferromagnetic", "kind_of_order_is_decided_in_this_method": false, "net_moment_μB_per_formula_unit": 0.0, "site_moments_μB": {"Fe": [3.98, -3.98], "Pu": [2.08, -2.08], "O": [0.04, -0.04]}, "with_spin_orbit": {"sizes_of_spin_moments_μB": {"Fe": 3.99, "Pu": 1.83}}, "without_it_on_the_same_k_points": {"sizes_of_spin_moments_μB": {"Fe": 3.98, "Pu": 2.08}}, "list_of_orders": [{"order": "the ground state's order (spins opposed in none of the Fe–Pu pairs at 3.11 Å, none of the Fe–Fe pairs at 5.39 Å, all at 5.40 Å and 2/3 of the Fe–Pu pairs at 6.23 Å)", "energy_meV_per_magnetic_atom": -0.4}, {"order": "parallel spins", "energy_meV_per_magnetic_atom": 0}, {"order": "spins opposed in all of the Fe–Pu pairs at 3.11 Å, none of the Fe–Fe pairs at 5.39 Å, all at 5.40 Å and 1/3 of the Fe–Pu pairs at 6.23 Å", "energy_meV_per_magnetic_atom": 3.3}, {"order": "Fe opposed to Pu (spins opposed in all of the Fe–Pu pairs at 3.11 Å, none of the Fe–Fe pairs at 5.39 Å, none at 5.40 Å and all of the Fe–Pu pairs at 6.23 Å)", "energy_meV_per_magnetic_atom": 3.9}]}, "structure": {"cell": {"a": 5.389, "c": 5.405}, "sites": [["Fe", "1a", 0, 0, 0], ["Ac", "1d", "1/3", "2/3", 0.5], ["Pu", "1e", "2/3", "1/3", 0], ["O", "6l", 0.3297, 0.0344, 0.7907]], "relaxed_in": "r²SCAN+U (U = 2.5 eV on Fe)", "starting_structure": "a calculated one from the Alexandria database"}, "ground_state": {"method": "r²SCAN+U", "program": "dft", "energy_above_hull_meV_per_atom": 53}, "notes_on_the_results": {"notes": ["By their coarse meshes of k-points, the list's energies can be several meV off.", "The magnetic order is undecided, since the lowest states are too close to rank with confidence. One of them has a net moment of 7.0 μB per formula unit, and the values are for another. Spins are parallel out to 5.39 Å, and opposed in all of the Fe–Fe pairs at 5.40 Å and in all of the Pu–Pu pairs at 5.40 Å. The spins form alternating (001) layers, 5.4 Å apart.", "This is the lowest state found from ten collinear starts. The list's distances and energies, per Fe or Pu atom, are from rougher runs with fewer k-points, on the structure relaxed from parallel spins. With the full k-points, and relaxed only where that promised a gain, this state lies 0.4 meV per Fe or Pu atom below parallel spins. Relaxing this order promised next to no gain, so its structure is the one to which the parallel start relaxed. The gap depends on the order: in r²SCAN+U and on the same k-points, another state, with a net moment of 7.0 μB per formula unit, has a gap that is 0.11 eV narrower. The list leaves out further states, from +3.7 up."]}}